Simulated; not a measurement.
{"formula": "Ca2CuGe3", "space_group": "P6/mmm", "property": "electric field gradients and quadrupole couplings", "method": {"name": "r²SCAN", "program": "dft", "known_error": "In our tests on 74 crystals, 83 quadrupole couplings of various elements lay typically 10% from the measured ones, and within 25% four times in five, though small ones can be far off."}, "notes": ["The gradients are for atoms at rest. Vzz is the tensor's principal value of largest size. A coupling is the size of eQVzz/h, for the isotope's tabulated quadrupole moment Q (Stone, IAEA, INDC(NDS)-0833, 2021). A site's number counts its element's sites in the structure's order."], "caution": "Some of these results are doubtful; see the notes after them.", "structure": {"cell": {"a": 8.266, "c": 4.348}, "sites": [["Ca", "1a", 0, 0, 0], ["Ca", "3f", 0.5, 0, 0], ["Cu", "2d", "1/3", "2/3", 0.5], ["Ge", "6m", 0.1711, 0.3422, 0.5]], "relaxed_in": "r²SCAN", "starting_structure": "a calculated one, made by putting other elements into a structure from the Materials Project or the Crystallography Open Database and relaxing it with the learned potential PET-OMat"}, "values": {"sites": {"Ca1": {"Vzz_1e21_V_per_m2": 0.53, "asymmetry": 0.0, "isotope": "43Ca", "quadrupole_coupling_size_MHz": 0.523, "highest_NQR_line_MHz": 0.112}, "Ca2": {"Vzz_1e21_V_per_m2": -0.41, "asymmetry": 0.68, "isotope": "43Ca", "quadrupole_coupling_size_MHz": 0.401, "highest_NQR_line_MHz": 0.082}, "Cu": {"Vzz_1e21_V_per_m2": 3.77, "asymmetry": 0.0, "Vzz_axis": "along c", "isotope": "63Cu", "quadrupole_coupling_size_MHz": 20.1, "highest_NQR_line_MHz": 10.0}, "Ge": {"Vzz_1e21_V_per_m2": 6.12, "asymmetry": 0.24, "isotope": "73Ge", "quadrupole_coupling_size_MHz": 29.0, "highest_NQR_line_MHz": 4.81}}}, "ground_state": {"method": "r²SCAN", "program": "dft", "energy_above_hull_meV_per_atom": 10, "magnetic_order": "none"}, "notes_on_the_results": {"notes": ["By Löwdin's projections, Cu's d orbitals hold 9.72 electrons, and dxy + dx²−y² − (dxz + dyz)/2 − dz² is −0.06, with z along the axis of Vzz. These counts move charge from anions to cations, so they compare only between sites with like neighbours, and to about 0.03 electron. A positive imbalance makes Vzz more positive, but uneven p orbitals, which aren't counted, often outweigh it.", "At Ca1, Ca2 and Ge, a coarser mesh of k-points may change the gradient by up to a quarter, or by 0.04 × 10²¹ V/m² where it is small.", "The remaining notes are on the crystal's structure and ground state.", "The crystal lies 10 meV per atom above another structure of this formula, one from Alexandria in space group Fmmm."]}, "run_times": {"this_property": ["r²SCAN single point with electric field gradients (12 atoms, 960 k-points): 10 s on 16 vCPUs (AMD EPYC).", "r²SCAN single point with electric field gradients (12 atoms, 432 k-points): 33 s on 4 vCPUs (Intel Xeon).", "r²SCAN single point (12 atoms, 432 k-points): 27 s on 4 vCPUs (AMD EPYC).", "Together these used 6.7 vCPU-minutes."]}}